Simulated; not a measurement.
{"formula": "TaRhGe", "space_group": "Pnma", "property": "electric field gradients and quadrupole couplings", "method": {"name": "r²SCAN", "program": "dft", "known_error": "In our tests on 74 crystals, 83 quadrupole couplings of various elements lay typically 10% from the measured ones, and within 25% four times in five, though small ones can be far off."}, "notes": ["The gradients are for atoms at rest. Vzz is the tensor's principal value of largest size. A coupling is the size of eQVzz/h, for the isotope's tabulated quadrupole moment Q (Stone, IAEA, INDC(NDS)-0833, 2021).", "Spin–orbit coupling is left out, which can move the gradients at and beside Ta. In our tests it moved some heavy elements' by next to nothing, and Bi's in Bi₂Se₃ by over half.", "The remaining notes are on the crystal's structure and ground state.", "A real form can lie above another if it is made at high pressure or temperature. DFT can also misrank two forms, as r²SCAN puts rutile above anatase, and hcp Co above bcc."], "caution": "Some of these results are doubtful; see the notes after them.", "structure": {"cell": {"a": 6.432, "b": 3.827, "c": 7.426}, "sites": [["Ta", "4c", 0.0279, 0.25, 0.1777], ["Rh", "4c", 0.1436, 0.25, 0.5632], ["Ge", "4c", 0.26, 0.25, 0.8759]], "relaxed_in": "r²SCAN", "starting_structure": "a calculated one from the Materials Project"}, "values": {"sites": {"Ta": {"Vzz_1e21_V_per_m2": -10.6, "asymmetry": 0.62, "isotope": "181Ta", "quadrupole_coupling_size_MHz": 815, "highest_NQR_line_MHz": 168}, "Rh": {"Vzz_1e21_V_per_m2": 1.34, "asymmetry": 0.11}, "Ge": {"Vzz_1e21_V_per_m2": -1.7, "asymmetry": 0.26, "Vzz_axis": "along b", "isotope": "73Ge", "quadrupole_coupling_size_MHz": 8.04, "highest_NQR_line_MHz": 1.33}}}, "ground_state": {"method": "r²SCAN", "program": "dft", "energy_above_hull_meV_per_atom": 27, "magnetic_order": "none"}, "notes_on_the_results": {"notes": ["By Löwdin's projections, Ge's p orbital along the axis of Vzz holds 1.06 electrons, and the two across it 1.04 each on average. These counts move charge from anions to cations, so they compare only between sites with like neighbours, and to about 0.03 electron. In our tests an imbalance of under 0.2 electron followed the gradient poorly.", "At Ta and Rh, a coarser mesh of k-points may change the gradient by up to a quarter, or by 0.04 × 10²¹ V/m² where it is small.", "The remaining notes are on the crystal's structure and ground state.", "The crystal lies 27 meV per atom above another structure of this formula, one built by analogy with a form of TaRhSn, in space group F-43m."]}, "run_times": {"this_property": ["r²SCAN single point with electric field gradients (12 atoms, 1,008 k-points): 15 s on 16 vCPUs (AMD EPYC).", "r²SCAN single point with electric field gradients (12 atoms, 480 k-points): 35 s on 4 vCPUs (AMD EPYC).", "r²SCAN single point (12 atoms, 480 k-points): 32 s on 4 vCPUs (AMD EPYC).", "Together these used 8.5 vCPU-minutes."]}}